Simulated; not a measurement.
{"formula": "RbVO2(SO4)", "space_group": "P2_12_12_1", "property": "piezoelectric response", "method": {"name": "r²SCAN, from the Berry phases and stresses of strained cells, the Born charges and the vibrations at Γ, at 0 K", "program": "dft", "known_error": "In our tests of r²SCAN on three crystals like wurtzite, d₃₃ was 2 to 20% from the measured one, and a soft crystal's coefficients, or those whose electrons' and atoms' parts largely cancel, can be much further off."}, "notes": ["The coefficients are the independent ones of one domain, in Voigt's notation, with x along a and y in the plane of a and b. e is for a held strain, and d for a free crystal. Both change sign in the inverted crystal.", "The remaining notes are on the crystal's structure and ground state.", "The gap in r²SCAN is typically 20 to 30% too narrow, by our tests."], "caution": "Some of these results are doubtful; see the notes after them.", "values": {"largest_longitudinal_e_C_per_m2": 0.03, "largest_longitudinal_d_pC_per_N": 1.1, "largest_shear_d_pC_per_N": 5.2, "size_of_hydrostatic_d_pC_per_N": 0.0, "largest_longitudinal_g_mV_m_per_N": 13.8, "largest_thickness_coupling_k2_percent": 0.0, "largest_shear_thickness_coupling_k2_percent": 0.1, "largest_clamped_film_e31f_C_per_m2": 0.07, "largest_harvesting_figure_GPa": 0.04, "e_C_per_m2": {"e14": -0.07, "e25": -0.02, "e36": 0.01}, "d_pC_per_N": {"d14": -5.2, "d25": -1.1, "d36": 0.6}, "elastic_constants_GPa": {"C11": 55.6, "C12": 19.4, "C13": 23.4, "C22": 29.7, "C23": 24.3, "C33": 32.6, "C44": 12.7, "C55": 16.3, "C66": 17.4}}, "structure": {"cell": {"a": 5.52, "b": 8.927, "c": 10.956}, "sites": [["Rb", "4a", -0.0065, 0.1887, 0.3481], ["V", "4a", 0.0391, 0.1517, 0.9433], ["S", "4a", 0.0193, 0.5487, 0.7849], ["O", "4a", 0.047, 0.3891, 0.8029], ["O", "4a", 0.0335, 0.6387, 0.894], ["O", "4a", 0.0401, 0.9996, 0.0181], ["O", "4a", 0.1763, 0.7625, 0.4836], ["O", "4a", 0.2024, 0.6028, 0.6893], ["O", "4a", 0.2107, 0.0823, 0.7872]], "relaxed_in": "r²SCAN", "starting_structure": "a calculated one from the Materials Project"}, "ground_state": {"method": "r²SCAN", "program": "dft", "energy_above_hull_meV_per_atom": 0, "magnetic_order": "none"}, "notes_on_the_results": {"notes": ["The longitudinal e is largest in size along (x, y, z) = (0.58, 0.58, 0.58), at −0.03 C/m². Of that, +0.07 comes from the electrons with the atoms held, and −0.10 from the atoms' shifts, to which the vibration at 194 cm⁻¹ (62% O, 22% V and 15% S, by kinetic energy) gives −0.09.", "A plate's most nearly longitudinal thickness vibration has a coupling k² of under 0.1%, however the plate is cut. A shear thickness vibration's k² is up to 0.1%, with the normal along (x, y, z) = (0.63, 0.77, 0.00). Its motion is along (x, y, z) = (0.00, 0.00, 1.00), with an e of 0.04 C/m² in size and a stiffness at zero field of 14.1 GPa. The static permittivity along that normal is 9.8.", "In a film that its substrate holds in the plane, the transverse coefficient e₃₁,f, which is the charge on its faces for a stretch in the plane, is up to 0.07 C/m² in size, with the film's normal along a. With that normal, e₃₁,f is −0.07 C/m² for a stretch along (x, y, z) = (0.00, 0.71, 0.71), against +0.07 for one across that. Of the −0.07, +0.10 comes from the electrons with the atoms held, and −0.17 from the atoms' shifts, to which the vibration at 194 cm⁻¹ (62% O, 22% V and 15% S, by kinetic energy) gives −0.23. The harvesting figure e₃₁,f²/ε is under 0.1 GPa.", "In size, the largest longitudinal d is 1.1 pC/N, along (x, y, z) = (0.58, 0.58, 0.58). The largest voltage coefficient g of a plate with electrodes on its faces, which is d over the free crystal's permittivity, both along its normal, is 13.8 mV m/N, along (x, y, z) = (0.50, 0.61, 0.62). The largest shear coefficient of any cut is 5.2 pC/N in size, with the field along a, and the shear in the plane normal to the field. The crystal isn't polar, so an equal pressure on all sides gives no polarisation.", "No total e here reaches 0.1 C/m², and two programs' values can differ by 0.02 C/m², so e and the figures that follow from it are rough."]}, "run_times": {"this_property": ["r²SCAN DFPT Γ-point phonons, permittivity and Born charges with their ground state (36 atoms, 45 k-points, further k-points of its own for the field's response): 6.4 min on 16 vCPUs (Intel Xeon).", "r²SCAN single point with Berry-phase polarisation, 7 runs (36 atoms, 72 k-points): 14 to 52 s each on 16 vCPUs, summing to 3.4 min.", "Together these used 2.6 vCPU-hours."]}}